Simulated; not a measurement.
{"formula": "Na2PbPuSe4", "space_group": "P2/m", "property": "magnetic ground state among collinear orders", "method": {"name": "r²SCAN+rVV10", "program": "dft", "known_error": "On compounds of Ce, Yb and the actinides in our tests, it told rightly whether a magnet has a net moment or is an antiferromagnet in 29 of 41, and gave moments to 30 of 43 that have no magnetic order."}, "notes": ["The moments are spins alone, and a site's is that within a sphere whose radius is about 0.4 of its atom's shortest bond.", "A label such as Se1 counts that element's sites, in the structure's order.", "The values with spin–orbit coupling rest on a further run, with no atom moved and the spins started along c. All the others leave it out. A small change in an actinide's spin doesn't show that the coupling matters little.", "A partly filled 5f shell has several states in r²SCAN, and a calculation can end in one that is up to 0.1 eV per atom above the lowest, with another gap and another ranking of the magnetic orders.", "The moments on plutonium are the spins alone, without the orbital moment, which opposes the spin and is usually as large or larger. The real moments on plutonium, and their order, may be quite different, or they may vanish. With five 5f electrons plutonium's real moment is about 1 μB at most, and with six it is zero, so a larger spin here doesn't mean a larger real moment.", "r²SCAN puts the filled 5f levels of plutonium too high and the empty ones too low, so the real gap may be much wider than r²SCAN's."], "caution": "Some of these results are doubtful; see the notes after them.", "values": {"magnetic_order": "antiferromagnetic", "kind_of_order_is_decided_in_this_method": true, "net_moment_μB_per_formula_unit": 0.0, "site_moments_μB": {"Pu": [4.29, -4.29], "Se1": [0.1, -0.1]}, "with_spin_orbit": {"sizes_of_spin_moments_μB": {"Pu": 4.06}}, "without_it_on_the_same_k_points": {"sizes_of_spin_moments_μB": {"Pu": 4.29}}, "list_of_orders": [{"order": "the ground state's order (spins opposed in all of the Pu–Pu pairs at 4.23 Å, none at 7.21 Å and all at 7.40 Å)", "energy_meV_per_magnetic_atom": -2.9}, {"order": "spins opposed in none of the Pu–Pu pairs at 4.23 Å, none at 7.21 Å and all at 7.40 Å", "energy_meV_per_magnetic_atom": -2.3}, {"order": "spins opposed in none of the Pu–Pu pairs at 4.23 Å, all at 7.21 Å and all at 7.40 Å", "energy_meV_per_magnetic_atom": -1.6}, {"order": "spins opposed in all of the Pu–Pu pairs at 4.23 Å, all at 7.21 Å and all at 7.40 Å", "energy_meV_per_magnetic_atom": -1.2}, {"order": "parallel spins", "energy_meV_per_magnetic_atom": 0}]}, "structure": {"cell": {"a": 7.208, "b": 4.233, "c": 7.402, "beta": 109.41}, "sites": [["Na", "1a", 0, 0, 0], ["Na", "1f", 0, 0.5, 0.5], ["Pb", "1e", 0.5, 0.5, 0], ["Pu", "1g", 0.5, 0, 0.5], ["Se", "2m", 0.2613, 0, 0.7309], ["Se", "2n", 0.2664, 0.5, 0.2709]], "relaxed_in": "r²SCAN+rVV10", "starting_structure": "a calculated one from the Alexandria database"}, "ground_state": {"method": "r²SCAN+rVV10", "program": "dft", "energy_above_hull_meV_per_atom": 14}, "notes_on_the_results": {"notes": ["By their coarse meshes of k-points, the list's energies can be several meV off.", "Spins are opposed in all of the Pu–Pu pairs at 4.23 Å. The spins form alternating (011) layers, 3.6 Å apart.", "This is the lowest state found from eight collinear starts. The list's distances and energies, per Pu, are from rougher runs with fewer k-points, on the structure relaxed from parallel spins. With the full k-points, and relaxed only where that promised a gain, this state lies 3.0 meV per Pu below parallel spins. Relaxing this order promised next to no gain, so its structure is the one to which the parallel start relaxed. The list leaves out further states, from −0.3 up."]}}